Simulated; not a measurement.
{"formula": "C14H10N6S4Zn", "space_group": "P2_12_12", "property": "point defect", "of": {"defect": "S vacancy", "site": ["S", "4c", 0.2468, 0.5581, 0.206]}, "method": {"name": "r²SCAN+rVV10 supercell at one k-point, searched from several starting structures in PBEsol, corrected for its size, and set against HSE06's band edges", "program": "VASP 6.6.1, with our DFT code for the band edges and the permittivity, and pydefect 0.10.1 for the correction", "known_error": "Seven anion vacancies' levels were 0.6 eV from measured ones on average; formation energies were 0.5 eV off for Schottky and Frenkel pairs, nearly all in halides, and a like calculation of neutral oxygen vacancies was 0.8 eV off."}, "caution": "Some of these results are doubtful; see the notes after them.", "structure": {"cell": {"a": 12.85, "b": 12.652, "c": 5.391}, "sites": [["Zn", "2a", 0, 0, 0.1842], ["C", "4c", 0.0343, 0.3807, 0.132], ["C", "4c", 0.0365, 0.4551, 0.9413], ["C", "4c", 0.0817, 0.8233, 0.8363], ["C", "4c", 0.1022, 0.2967, 0.1247], ["C", "4c", 0.109, 0.4448, 0.7505], ["C", "4c", 0.17, 0.0547, 0.5684], ["C", "4c", 0.1766, 0.3604, 0.7536], ["N", "4c", 0.047, 0.8834, 0.9802], ["N", "4c", 0.1107, 0.0511, 0.4029], ["N", "4c", 0.1705, 0.2893, 0.9375], ["H", "4c", 0.0225, 0.6151, 0.2801], ["H", "4c", 0.1033, 0.2334, 0.2596], ["H", "4c", 0.1153, 0.5029, 0.6039], ["H", "4c", 0.217, 0.2228, 0.9279], ["H", "4c", 0.2362, 0.3465, 0.6144], ["S", "4c", 0.1294, 0.7381, 0.6433], ["S", "4c", 0.2468, 0.5581, 0.206]], "relaxed_in": "r²SCAN+rVV10", "starting_structure": "a measured one from the Crystallography Open Database"}, "values": {"host_band_gap_eV": 2.63, "stable_charges": [0], "transition_levels": [], "formation_energy_with_fermi_level_at_valence_band_top_eV": {"0": 1.17}, "formation_energy_with_fermi_level_in_mid_gap_eV": 1.17, "growth_for_these_energies": {"chemical_potentials_from_elements_at_0_K_eV": {"S": -0.09}, "in_equilibrium_with": ["the phases into which the crystal would decompose, in its place", "elemental C", "solid C₃H₆N₆", "solid (NH₄)₂S₅ from the Materials Project", "solid (NH₄)₂S from OQMD"]}}, "ground_state": {"method": "r²SCAN+rVV10", "program": "our DFT code", "energy_above_hull_meV_per_atom": 227, "magnetic_order": "none"}, "notes_on_the_results": {"notes": ["Charges from +2 to −2 were calculated, in a supercell of 140 atoms whose images lie 10.8 Å apart. There, at one mean-value k-point, away from Γ, VASP relaxed eight defect structures with PBEsol, and then, with r²SCAN+rVV10, the best at each charge that the defect held. A relaxation stops, often at its first step in the second functional, once it is predicted to gain under 4 meV more in the first or 8 meV in the second, and that gain is counted. One that runs out of steps may have up to 50 meV left. The size correction (after Kumagai and Oba) uses a static permittivity of 5.1 to 5.4 by axis. Of two sites it is on the one that is lowest at a charge of 0, by 0.17 eV in PBEsol. Its other charges were started only there, and on another site its levels may differ.", "Aligned by the mean electrostatic potential, HSE06's valence-band top lies 0.40 eV below r²SCAN+rVV10's, and its conduction-band bottom 0.36 eV above r²SCAN+rVV10's, whose gap is 1.86 eV with the supercell's settings. Unless it is said below, a deep level stays put while those edges move, so its depth changes by that edge's shift.", "The defect is neutral at every Fermi level, with no level in the gap.", "At a charge of 0, its nearest C (at first 1.62 Å away) moves about 0.2 Å inwards.", "By these energies the crystal can't form from H₂ and N₂ at 1000 K and 1 bar (−0.71 eV for H and −1.03 eV for N), so, of the growths that its competing phases allow, the one that needs the least of those gases is taken, whether or not it is the best. These energies put the crystal 227 meV per atom above its competing phases of other formulas, so it is taken as level with them, which narrows the chemical potentials' range or fixes them.", "No growth is in equilibrium with so unstable a crystal. Its own atoms' chemical potentials are on average 0.23 eV higher than those that are used, and one element's may be many times that, which would shift the formation energies, but not the levels.", "HSE06 often makes so wide a gap too narrow, by a few tenths of an eV or, in the widest, by over 2 eV, so levels may lie further from one edge or both than is given, and one just inside the true gap may be missed. The edges' error also passes into the formation energies of charged states, and of those with a shallow or localised carrier.", "The remaining notes are on the crystal's structure and ground state.", "In our tests on crystals of molecules, so narrow a gap in r²SCAN+rVV10 was typically 25 to 40% narrower than HSE06's, which may itself be too narrow."]}, "run_times": {"this_property": ["Our DFT code, r²SCAN single point, 2 runs (70 atoms): 8 s (12 k-points) and 15 s (40 k-points) on 16 vCPUs (AMD EPYC).", "Our DFT code, r²SCAN single point with band energies, 3 runs (70 atoms): from 13 s (12 k-points, bands at 17 k-points) to 38 s (12 k-points, bands at 52 k-points) on 16 vCPUs (AMD EPYC), summing to 68 s.", "Our DFT code, HSE06 single point with band energies (70 atoms, 8 k-points, bands at 1 k-point): 3.1 min on 32 vCPUs (Intel Xeon).", "Our DFT code, r²SCAN DFPT Γ-point phonons, permittivity and Born charges with their ground state (70 atoms, 24 k-points, further k-points of its own for the field's response): 5.0 min on 16 vCPUs (AMD EPYC).", "pydefect, finite-size charge corrections, 6 runs: 2 to 3 s each on 4 vCPUs (AMD EPYC), summing to 17 s.", "Its runs, timed or not, include those on the perfect crystal, and any on an element, but not those behind its hull of competing phases."]}}